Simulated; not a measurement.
{"formula": "Sn3AsTe2", "space_group": "I4/mmm", "property": "relaxed structure and formation energy", "method": {"name": "r²SCAN+rVV10", "program": "dft"}, "notes": ["A learned potential took the relaxation's first steps, and DFT finished it. No distortion of lower symmetry was looked for, except any that an order of spins or orbitals brings, so the crystal may be unstable against one.", "The values with spin–orbit coupling rest on a further run, with no atom moved. All the others leave it out.", "The hull is built from a list of measured and predicted phases of these elements, in the same method. Most of those were relaxed by a learned potential and then loosely by DFT, which in a few left the potential's cell as it was.", "The states at the Fermi level are averaged over about 0.1 eV.", "A label such as Sn1 counts that element's sites, in the structure's order.", "The formation energy is relative to grey Sn, grey As and trigonal Te.", "Our list of phases has no other structure of this formula, so none was compared."], "values": {"formation_energy_eV_per_atom": -0.158, "energy_above_hull_meV_per_atom": 63, "cohesive_energy_eV_per_atom": 3.24, "band_gap_eV": 0.0, "states_at_fermi_level_per_eV_per_atom": 0.49, "unenhanced_sommerfeld_coefficient_mJ_per_K2_per_mol_of_atoms": 1.16, "density_g_per_cm3": 6.59, "volume_Å3_per_atom": 28.82, "magnetic_order": "none", "formation_energy_with_spin_orbit_eV_per_atom": -0.149, "band_gap_with_spin_orbit_eV": 0.0, "states_at_fermi_level_with_spin_orbit_per_eV_per_atom": 0.49, "dimensions_of_bonding": 3, "is_polar": false, "nearest_neighbours_Å": {"Sn–As": 2.81, "Sn–Te": 3.06}, "neighbours": {"Sn1": "4 As at 3.04 Å and 2 Te at 3.16 Å [SnAs₄Te₂ octahedron]", "Sn2": "1 As at 2.81 Å and 5 Te (4 at 3.06 and 1 at 3.37 Å) [SnAsTe₅ octahedron, angles 83 to 97°]", "As": "6 Sn (2 at 2.81 and 4 at 3.04 Å)", "Te": "6 Sn (4 at 3.06, 1 at 3.16 and 1 at 3.37 Å)"}, "lowest_mixture_of_other_formulas": [{"formula": "SnTe", "space_group": "Fm-3m", "share_of_atoms": 0.667, "formation_energy_eV_per_atom": -0.283, "structure_is_from": "the Materials Project"}, {"formula": "SnAs", "space_group": "I4mm", "share_of_atoms": 0.333, "formation_energy_eV_per_atom": -0.094, "structure_is_by_analogy": true}], "energy_above_that_mixture_meV_per_atom": 63}, "structure": {"cell": {"a": 4.304, "c": 18.667}, "sites": [["Sn", "2a", 0, 0, 0], ["Sn", "4e", 0, 0, 0.3496], ["As", "2b", 0, 0, 0.5], ["Te", "4e", 0, 0, 0.1691]], "relaxed_in": "r²SCAN+rVV10", "before_relaxation": {"source": "a calculated one from the Alexandria database", "space_group": "I4/mmm", "cell": {"a": 4.351, "c": 18.908}, "sites": [["Sn", "2a", 0, 0, 0], ["Sn", "4e", 0, 0, 0.3501], ["As", "2b", 0, 0, 0.5], ["Te", "4e", 0, 0, 0.1693]]}}, "notes_on_the_results": {"notes": ["Through its 4 As and 2 Te, Sn1 shares edges with 12 Sn, and corners with 6 Sn (Sn–As/Te–Sn 180°). Through its 1 As and 5 Te, Sn2 shares edges with 12 Sn, and corners with 6 Sn (Sn–As/Te–Sn 167 to 180°).", "No lower state came from starting with parallel or opposed spins. The first, coarse run had moments, which died in the relaxation."], "on_the_method": {"known_error": "On compounds with a large volume per atom in our tests, it missed measured formation enthalpies by 0.06 eV per atom and volumes by 1.7% on average. Its competing phases and elements may have used any of our builds. Put on one zero, their energies agreed within 0.13 meV per atom in nine of ten, but about one magnetic run in fifty ended in another state."}}, "run_times": {"relaxation_and_ground_state": ["The learned potential PET-MAD, first guess at the structure, which DFT may not use (6 atoms): 12 s on 4 vCPUs (AMD EPYC).", "r²SCAN+rVV10 single point, 6 runs: from 4 s (6 atoms, 200 k-points, light settings) to 14 s (6 atoms, 243 k-points, spin-polarised, light settings) on 4 vCPUs, summing to 56 s.", "r²SCAN+rVV10 single point, 2 runs (12 atoms, 100 k-points, spin-polarised, light settings): 5 to 7 s each on 16 vCPUs (AMD EPYC).", "r²SCAN+rVV10 relaxation, 3 runs (6 atoms, 6 steps): from 8 s (512 k-points) to 13 s (243 k-points, spin-polarised) on 16 vCPUs, summing to 33 s.", "r²SCAN+rVV10 single point with band energies (6 atoms, 243 k-points, bands at 127 k-points): 4 s on 16 vCPUs (AMD EPYC).", "r²SCAN+rVV10 single point with density of states (6 atoms, 147 k-points, 1,176-point k-mesh for the density of states): 18 s on 4 vCPUs (Intel Xeon).", "r²SCAN+rVV10+SOC single point with density of states (6 atoms, 147 k-points, 1,176-point k-mesh for the density of states): 9 s on 16 vCPUs (AMD EPYC).", "Together these used 21 vCPU-minutes."]}}